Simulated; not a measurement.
{"formula": "NaCuThSe3", "space_group": "Cmcm", "property": "effective masses", "method": {"name": "r²SCAN+rVV10 without spin–orbit coupling or phonons, as the bare bands' conductivity masses, averaged over each edge's carriers at 300 K", "program": "The DFT code and BoltzTraP2 26.3.1", "known_error": "We have no test on the bands of thorium, whose masses depend strongly on the functional."}, "notes": ["A carrier's mass is the harmonic mean over directions.", "The distance to the next band is the least at one k-point, among the states within 0.1 eV of the edge.", "In reality an actinide's 5f bands are much changed by spin–orbit coupling and by correlation, which are left out, so the figures for any edge that is made of them are only a rough guide.", "Coordinates of k are in the reciprocal axes of the conventional cell.", "The remaining notes are on the crystal's structure and ground state.", "r²SCAN+rVV10 puts Cu's and Ag's filled d levels too high, so such a compound's gap is typically 0.6 to 1.1 eV too narrow, and can close."], "caution": "Some of these results are doubtful; see the notes after them.", "structure": {"cell": {"a": 4.124, "b": 13.256, "c": 10.876}, "sites": [["Na", "4c", 0, 0.2463, 0.25], ["Cu", "4c", 0, 0.526, 0.25], ["Th", "4a", 0, 0, 0], ["Se", "4c", 0, 0.9176, 0.25], ["Se", "8f", 0, 0.3596, 0.5756]], "relaxed_in": "r²SCAN+rVV10", "starting_structure": "a calculated one from the Alexandria database"}, "values": {"electron_mass_mₑ": 1.1, "electron_masses_by_direction_mₑ": {"along a": 0.68, "along b": 1.1, "along c": 2.4}, "electron_density_of_states_mass_mₑ": 1.2, "effective_density_of_conduction_states_at_300_K_per_cm3": 3.1e+19, "conduction_bottom_at": "zone-boundary point k = (0, 1, 0)", "distance_to_the_next_conduction_band_eV": 0.05, "hole_mass_mₑ": 1.5, "hole_masses_by_direction_mₑ": {"along a": 0.76, "along c": 2.6, "along b": 2.9}, "hole_density_of_states_mass_mₑ": 4.2, "effective_density_of_valence_states_at_300_K_per_cm3": 2.2e+20, "valence_top_at": "Γ", "distance_to_the_next_valence_band_eV": 0.0}, "ground_state": {"method": "r²SCAN+rVV10", "program": "dft", "energy_above_hull_meV_per_atom": 2, "magnetic_order": "none"}, "notes_on_the_results": {"notes": ["The valence band comes within 0.02 eV of its top at the zone-boundary point k = (0, 1, 0) too.", "HSE06 puts a band edge in another valley, so the masses may differ from these."]}, "run_times": {"this_property": ["r²SCAN+rVV10 single point with band energies, 6 runs (12 atoms, 48 k-points): from 9 s (bands at 42 k-points) to 27 s (bands at 116 k-points) on 16 vCPUs (Intel Xeon), summing to 2.1 min.", "r²SCAN+rVV10 single point with band energies (12 atoms, 48 k-points, bands at 1 k-point): 14 s on 4 vCPUs (Intel Xeon).", "BoltzTraP2, band interpolation and Boltzmann transport (12 atoms, 7 bands, 557 irreducible k-points): 13 s on 4 vCPUs (Intel Xeon).", "Together these used 36 vCPU-minutes."]}}